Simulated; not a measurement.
{"material": "amorphous Ti₈₅Te₁₅ oxide", "nominal_atomic_percent": {"O": 66.67, "Te": 5.0, "Ti": 28.33}, "how_its_cells_were_made": "The learned potential PET-MAD-S 1.6 cooled 6 melts of about 99 atoms (starting temperature 2900 to 3100 K) at 63 to 67 K/ps, with its pressure corrected to DFT's, to 45% of their starting temperature, and then to 300 K in a few ps. VASP, in r²SCAN+rVV10 without spin, then relaxed each glass's atoms and volume at 0 K. Springs kept the hot anions from pairing. So fast a quench leaves more disorder than a real glass has, and the composition may really crystallise or unmix.", "cell": "Number 6 of 6. One cell's values scatter about the glass's.", "atoms_in_the_cell": {"O": 66, "Te": 5, "Ti": 28}, "structure": {"method": "A learned potential's quench, last relaxed in r²SCAN+rVV10 by our DFT code.", "cubic_cell_side_angstrom": 10.702, "positions_angstrom": {"O": [[7.34, 2.59, 3.07], [9.75, 3.79, 9.73], [9.25, 4.02, 4.11], [2.17, 9.27, 2.03], [4.37, 7.04, 2.31], [8.63, 1.66, 0.29], [3.31, 0.9, 0.85], [1.97, 4.8, 9.63], [6.89, 4.88, 4.94], [0.08, 2.0, 5.59], [1.2, 1.24, 2.57], [6.53, 8.46, 2.57], [4.58, 9.12, 0.84], [9.27, 9.89, 9.5], [1.96, 8.42, 8.17], [8.58, 10.37, 2.54], [0.15, 10.06, 4.44], [8.61, 10.55, 6.9], [7.68, 5.33, 7.33], [7.97, 4.41, 1.15], [0.46, 6.01, 8.25], [3.7, 1.25, 3.57], [3.79, 0.28, 8.3], [5.64, 7.11, 5.19], [2.1, 6.24, 2.13], [4.4, 9.34, 6.14], [5.0, 4.23, 6.84], [4.26, 9.55, 3.74], [10.34, 8.12, 2.63], [6.4, 10.19, 7.65], [3.83, 2.71, 9.55], [0.78, 3.94, 2.85], [5.94, 2.82, 0.47], [9.45, 6.46, 5.67], [7.69, 7.59, 7.18], [3.16, 3.47, 2.17], [3.1, 7.2, 10.25], [10.3, 5.69, 1.25], [5.26, 6.77, 7.78], [6.82, 8.42, 9.34], [5.82, 4.85, 2.46], [8.41, 8.23, 0.93], [2.9, 6.08, 7.1], [7.76, 2.72, 6.64], [6.39, 2.09, 8.51], [1.42, 2.61, 7.99], [6.36, 4.67, 9.3], [5.3, 1.54, 6.09], [8.2, 6.36, 3.31], [6.27, 6.62, 0.12], [8.5, 1.23, 4.94], [10.67, 10.49, 1.02], [1.26, 2.6, 0.18], [5.85, 0.54, 2.24], [4.19, 4.92, 0.54], [0.51, 10.61, 7.27], [9.92, 8.3, 7.71], [6.98, 10.22, 0.25], [0.39, 7.99, 10.26], [3.75, 5.24, 4.47], [1.44, 0.1, 9.53], [8.77, 6.51, 9.41], [2.65, 0.84, 6.0], [7.8, 8.44, 4.7], [10.06, 4.23, 7.04], [6.41, 10.58, 4.75]], "Te": [[9.48, 3.28, 0.83], [0.46, 5.78, 2.96], [2.14, 2.57, 3.55], [5.31, 1.55, 9.97], [4.69, 9.33, 8.0]], "Ti": [[8.71, 10.53, 0.5], [3.14, 7.8, 1.23], [8.18, 9.18, 8.09], [7.51, 4.41, 3.31], [4.24, 10.61, 2.15], [0.49, 9.75, 2.65], [4.42, 5.8, 6.18], [6.36, 8.45, 0.58], [0.45, 9.25, 8.8], [9.35, 3.14, 5.64], [2.89, 3.7, 0.06], [2.01, 0.93, 7.74], [6.07, 4.71, 0.5], [5.82, 8.71, 4.33], [0.46, 4.05, 8.56], [9.67, 7.1, 0.14], [6.54, 3.82, 7.65], [7.63, 6.56, 5.39], [4.19, 0.4, 5.19], [2.19, 6.66, 8.69], [9.46, 6.35, 7.47], [8.4, 8.14, 2.98], [10.12, 0.31, 5.75], [6.73, 6.57, 8.76], [4.02, 5.28, 2.69], [1.52, 0.87, 0.53], [7.37, 0.81, 3.33], [7.02, 0.96, 6.38]]}}, "density": {"method": "The volume that VASP's r²SCAN+rVV10 gave after the learned potential's quench.", "known_error": "It was 4% from the measured density (root mean square) in 45 oxide glasses and dense films.", "g_per_cm3": 4.11}, "thermal_conductivity": {"method": "Calculated by the harmonic theory of Allen and Feldman, in r²SCAN+rVV10 without spin, by our plane-wave PAW DFT code. That relaxed the cell's atoms again at its volume, to 0.003 eV/Å, and found its force constants by perturbation theory, at 500 eV and Γ. They were interpolated to 4×4×4 wavevectors, with the long-ranged forces of the Born charges. A mode's diffusivity sums its couplings to the others by the heat flux, and we gave that sum's delta function a Gaussian's standard deviation of 1.2 meV, which is four spacings of the lower half of the modes. The modes have Bose–Einstein statistics, and the structure is frozen at every temperature. Anharmonicity, the long free paths of sound waves, any electrons' heat and a film's interfaces are left out.", "known_error": "It usually reads low, and it failed its check on films. For about 55 bulk oxide glasses at room temperature, it gave a median 0.8 of the measured value, and 0.65 to 1.1 for eight in ten. About a quarter of those were measured as diffusivities, which we multiplied by our own heat capacities. For 19 oxide and nitride films the median was 0.8 too, but that range was 0.5 to 1.6, and it predicted the changes between one laboratory's films no better than assuming none. In–Zn and In–Ga–Zn oxides read 0.45 to 0.75, and no oxide of Hf or Zr could be checked. Other temperatures are nearly unchecked, and the cold values can be much lower still, as Si₃N₄'s was at 100 K.", "at_300_k_w_per_m_k": 0.988, "along_x_y_and_z_at_300_k_w_per_m_k": [0.952, 1.04, 0.972], "by_temperature_w_per_m_k": {"100 K": 0.447, "150 K": 0.653, "200 K": 0.803, "250 K": 0.91, "300 K": 0.988, "400 K": 1.09, "500 K": 1.14, "600 K": 1.18}}, "dielectric_response": {"method": "Perturbation theory in r²SCAN+rVV10 by our DFT code, on a shifted 2×2×2 mesh, with the ions' part from the harmonic modes at Γ. One soft mode can dominate that part in a cell.", "known_error": "These weren't themselves checked against measurements. In 356 oxide cells both constants were a median 2% above those of a method in VASP, whose static constant erred by about 25% against measured oxides. That one was 1.6 to 1.8 times too high for five of nine films with much La or Zr, and only 0.4 to 0.6 of the four highest measured constants, those of Nb₂O₅, SrTa₂O₆, LaLuO₃ and a bismuth borate.", "electronic_dielectric_constant": 5.25, "static_dielectric_constant": 24.0, "mean_born_charges_e": {"O": -2.6, "Te": 4.68, "Ti": 5.29}}, "run_times": ["r²SCAN+rVV10 relaxation, perturbation theory with a field and Allen–Feldman sums in our DFT code (99 atoms): 542 s on 16 vCPUs (AMD EPYC)."]}